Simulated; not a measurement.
{"film": "amorphous In–Ga oxide (In:Ga = 1:2)", "defect": "one H in an oxygen vacancy", "method": "Plane-wave PAW DFT in VASP 6.6.1, with the potentials In_d, Ga_d_GW, Zn, O and H, at 450 eV, in a periodic amorphous cell of about 72 metal atoms, made self-consistent at the one k-point (¼, ¼, ¼). Each run begins with a rough one in PBEsol, which in a charged cell gives a BRMIX warning, as it starts from neutral atoms. Every run is a single point at a structure that r²SCAN relaxed in our DFT code, in a cell that a learned potential had quenched. A defect's structure is a minimum from a search about one site. It needn't be the lowest there, nor its charge the stable one. The cell has one defect for about 100 O, and a uniform background cancels any charge. Its O are matched to the perfect film's by the least movement, which also names any vacant site, and a distance from the defect is from the nearest of that site and its H. r²SCAN and LAK are meta-GGAs, and HSE06 is a screened hybrid. A hyperfine coupling, as ESR or ENDOR sees it, is between the cell's one unpaired electron and a nucleus, with the atoms at rest, scalar relativity and no spin–orbit coupling. It has an isotropic (Fermi contact) part and a dipolar one, and its principal values include both. The core's polarisation is included for O, and left out for the metals. The nuclear g-factors are 5.586 for ¹H, −0.758 for ¹⁷O, 1.231 for ¹¹⁵In, 1.344 for ⁶⁹Ga and 0.350 for ⁶⁷Zn, from PySCF's table. An atom's spin is that within its own sphere, so the atoms' spins add up to less than one, and H's small sphere holds only about 37% of a neutral H atom's. The spread is the share of the atoms over which the spin lies, by the participation ratio of their spins' sizes. The pattern's standard deviation is that in field of all the ESR lines together, resolved splittings included, from the couplings of all the cell's In, Ga and H, taken as those isotopes, over all directions, at a g of 2 and in a much greater field. It isn't one line's width, and where one nucleus gives most of it, ESR may see separate lines. In, Ga and Zn count as bonded to O within 2.65, 2.35 and 2.5 Å, and to H within 2.45, 2.2 and 2.25, and H to O within 1.3.", "film's_making": "The film is modelled by 8 cubic, periodic and stoichiometric cells of 180 atoms, with no surface and no hydrogen of their own. A learned potential cooled each from a melt, at 10 K/ps from 1,900 to 700 K, at no pressure. r²SCAN relaxed the cells to zero pressure, though a cube keeps a shear stress of about 1 GPa, and aged them: it put a vacancy (neutral, and +2) or a proton at each O, or a hydride beside each metal atom, relaxed, undid that and relaxed again, and kept any form that was over 0.04 eV lower with no O–O or metal–metal bond. A wider search can still find lower ones. A sputtered or ALD film isn't made so, and its structure may differ.", "known_errors": "Such a form is almost never the stable one, and many sites have none. Of about 2,100, 99% lay over the mean of the two neighbouring charges in HSE06, and a neutral H atom by 1.7 to 3.2 eV. In eight small radicals in r²SCAN, each element's largest principal values were on average within 3% of those of PySCF with all electrons. In another, whose spin lies in a p orbital of O, r²SCAN's isotropic part there was 50% too large, and HSE06's 4%. At a Zn with spin in its d shell, the core's term that is left out can exceed the isotropic coupling. In six defects' cells in r²SCAN, four k-points moved the largest isotropic coupling by at most 3%, though in three the gap closed, so a larger cell, which wasn't tried, might not hold the electron so. LAK's and HSE06's values are at r²SCAN's structure, and would differ at their own. No second code has repeated a film.", "lab_check": "Against the largest principal values at ten nuclei, of interstitial Zn in ZnSe, H in CaF₂, muonium in MgO and the radicals ZnH, GaO and InO, HSE06's median miss was 5%, with eight within 30%, which passes our bars of 15% and three quarters. r²SCAN's was 5%, and LAK's 6%. But the only Ga and In among them, in GaO and InO, were 46 and 68% too small in HSE06, 30 and 44% in r²SCAN, and 10 and 12% in LAK. We found no measured coupling of a vacancy, or in a film.", "series": "Hyperfine couplings: single H atoms in oxygen vacancies in amorphous In–Ga oxide (In:Ga = 1:2)", "cell": {"name": "cell 6, site 135", "atoms_with_no_defect": "In24 Ga48 O108", "side_Å": 13.07, "film's_density_g/cm³": 5.82}, "charge": "0", "hydrogen_is": "H on metal", "metals_about_the_vacant_site_in_the_perfect_film": "Ga3", "atoms_within_4_Å_of_the_defect_or_described_below,_by_their_numbers_in_this_cell,_xyz_in_Å": "the vacant site: 3.13 -0.58 -1.81; H 179: 0.00 0.00 0.00; Ga 54: -1.10 1.06 -0.21; Ga 69: 1.64 -1.25 -1.55; O 150: 2.28 -0.08 -0.16; Ga 31: 1.37 -0.67 1.41; In 18: 3.68 0.50 -3.68; In 11: 5.10 -1.75 -1.94; O 157: 0.00 -0.76 -2.35; O 108: -0.04 -1.92 1.60; O 87: 5.43 0.21 -2.43; O 113: -2.48 -0.25 -0.64; O 171: -1.02 2.15 1.27; O 95: 3.20 2.12 -2.46; O 98: 0.53 0.34 2.74; O 103: 4.48 -1.64 -4.13; O 123: 0.84 2.66 -0.78; Ga 57: -1.73 -1.38 -1.92; O 130: 1.57 -2.78 -0.49; In 5: 2.84 2.07 -0.33; O 109: 3.97 -3.52 -1.74; O 162: 5.23 -1.78 0.25; O 129: -1.68 2.16 -1.68; Ga 27: -0.52 -3.21 0.43; O 174: 2.10 -0.13 -4.94; Ga 30: 4.43 -0.56 1.36; O 72: 4.58 1.22 0.73; In 13: -1.06 -0.94 3.19; O 121: -1.20 -3.06 -1.30; O 136: 1.63 -3.15 -3.81; Ga 41: -0.29 2.02 3.08; Ga 26: 3.01 -3.87 -0.01; Ga 50: -0.06 3.00 -2.30; O 105: 2.92 -1.12 2.29; O 142: 2.16 2.85 1.54; O 86: -3.45 1.56 1.09; In 8: 2.84 -2.14 -5.43", "electrons": "one more than O²⁻, OH⁻, H⁻ and H₂ need", "energy_over_the_mean_of_the_two_neighbouring_charges'_forms_in_HSE06_in_dft,_which_is_positive_if_this_form_is_never_the_stable_one_eV": 1.8, "spin's_spread": {"r²SCAN": 0.041, "LAK": 0.041, "HSE06": 0.037}, "atom_with_the_most_spin_in_its_sphere": {"r²SCAN": "Ga 69", "LAK": "Ga 69", "HSE06": "Ga 69"}, "nuclei,_which_are_any_H_and_the_atoms_with_the_most_spin_or_contact_density": [{"nucleus": "¹H of atom 179", "neighbours_(and_how_many_O_each_metal_has)": "Ga at 1.54 Å (3 O), Ga at 2.08 Å (4 O); nearest O at 2.28 and 2.47 Å", "spin_in_s,_p_and_d": {"r²SCAN": "0.003 0.000 0.000", "LAK": "0.003 0.000 0.000", "HSE06": "0.002 0.000 0.000"}, "isotropic_coupling_MHz": {"r²SCAN": 11.6, "LAK": 9.8, "HSE06": 8.7}, "principal_values_MHz": {"r²SCAN": [10.1, 10.8, 14.0], "LAK": [8.2, 9.0, 12.2], "HSE06": [7.0, 7.8, 11.1]}}, {"nucleus": "⁶⁹Ga of atom 69", "neighbours": "O at 1.86, 1.89 and 1.92 Å; nearest metal Ga at 3.03 Å", "from_the_defect_Å": 1.66, "in_the_perfect_film": "O at 1.81, 1.85, 1.87 and 1.92 Å; nearest metal Ga at 3.09 Å", "moved_from_there_Å": 0.24, "spin_in_s,_p_and_d": {"r²SCAN": "0.102 0.097 0.006", "LAK": "0.104 0.096 0.005", "HSE06": "0.103 0.098 0.009"}, "isotropic_coupling_MHz": {"r²SCAN": 1988, "LAK": 2053, "HSE06": 1982}, "principal_values_MHz": {"r²SCAN": [1924, 1927, 2114], "LAK": [1983, 1987, 2189], "HSE06": [1917, 1920, 2111]}}, {"nucleus": "¹⁷O of atom 150", "neighbours_(and_how_many_O_each_metal_has)": "Ga at 1.91 Å (4 O), Ga at 1.92 Å (3 O), In at 2.24 Å (6 O); H at 2.28 Å", "from_the_defect_Å": 1.93, "in_the_perfect_film": "Ga at 1.85 Å (4 O), Ga at 1.92 Å (4 O), Ga at 1.94 Å (5 O)", "moved_from_there_Å": 1.31, "spin_in_s,_p_and_d": {"r²SCAN": "0.008 0.060 0.000", "LAK": "0.009 0.065 0.000", "HSE06": "0.009 0.057 0.000"}, "isotropic_coupling_MHz": {"r²SCAN": -76, "LAK": -80, "HSE06": -76}, "principal_values_MHz": {"r²SCAN": [-64, -65, -100], "LAK": [-68, -69, -104], "HSE06": [-64, -64, -99]}}, {"nucleus": "¹⁷O of atom 130", "neighbours_(and_how_many_O_each_metal_has)": "Ga at 1.86 Å (3 O), Ga at 1.87 Å (4 O), Ga at 2.33 Å (5 O)", "from_the_defect_Å": 3.0, "in_the_perfect_film": "Ga at 1.85 Å (4 O), Ga at 1.86 Å (4 O), Ga at 2.28 Å (5 O)", "moved_from_there_Å": 0.19, "spin_in_s,_p_and_d": {"r²SCAN": "0.002 0.036 0.000", "LAK": "0.002 0.038 0.000", "HSE06": "0.002 0.035 0.000"}, "isotropic_coupling_MHz": {"r²SCAN": -19.8, "LAK": -20.8, "HSE06": -19.9}, "principal_values_MHz": {"r²SCAN": [-12.2, -12.5, -34.8], "LAK": [-13.3, -13.6, -35.7], "HSE06": [-12.4, -12.7, -34.6]}}, {"nucleus": "¹¹⁵In of atom 18", "neighbours": "O at 2.08, 2.12, 2.12, 2.17 and 2.33 Å; nearest metal In at 3.18 Å", "from_the_defect_Å": 2.23, "in_the_perfect_film": "O at 2.10, 2.10, 2.13, 2.15, 2.29 and 2.50 Å; nearest metal In at 3.04 Å", "moved_from_there_Å": 0.08, "spin_in_s,_p_and_d": {"r²SCAN": "0.012 0.012 0.008", "LAK": "0.010 0.011 0.009", "HSE06": "0.014 0.013 0.008"}, "isotropic_coupling_MHz": {"r²SCAN": 372, "LAK": 289, "HSE06": 391}, "principal_values_MHz": {"r²SCAN": [351, 353, 411], "LAK": [267, 270, 331], "HSE06": [369, 371, 435]}}, {"nucleus": "¹¹⁵In of atom 11", "neighbours": "O at 2.05, 2.10, 2.12, 2.19 and 2.28 Å; nearest metal Ga at 3.05 Å", "from_the_defect_Å": 2.29, "in_the_perfect_film": "O at 2.11, 2.14, 2.15, 2.18, 2.21 and 2.28 Å; nearest metal In at 3.04 Å", "moved_from_there_Å": 0.13, "spin_in_s,_p_and_d": {"r²SCAN": "0.006 0.005 0.005", "LAK": "0.005 0.004 0.005", "HSE06": "0.007 0.006 0.005"}, "isotropic_coupling_MHz": {"r²SCAN": 186, "LAK": 130, "HSE06": 193}, "principal_values_MHz": {"r²SCAN": [176, 178, 204], "LAK": [120, 122, 149], "HSE06": [182, 184, 213]}}, {"nucleus": "⁶⁹Ga of atom 57", "neighbours": "O at 1.82, 1.86, 1.88 and 1.89 Å; nearest metal Ga at 3.04 Å", "from_the_defect_Å": 2.93, "in_the_perfect_film": "O at 1.81, 1.86, 1.86 and 1.87 Å; nearest metal Ga at 3.08 Å", "moved_from_there_Å": 0.13, "spin_in_s,_p_and_d": {"r²SCAN": "0.005 0.005 0.001", "LAK": "0.005 0.005 0.001", "HSE06": "0.005 0.005 0.001"}, "isotropic_coupling_MHz": {"r²SCAN": 100, "LAK": 94, "HSE06": 90}, "principal_values_MHz": {"r²SCAN": [96, 97, 106], "LAK": [90, 91, 101], "HSE06": [86, 86, 96]}}], "ESR_pattern's_standard_deviation_mT": {"whole": {"r²SCAN": 91.1, "LAK": 88.9, "HSE06": 91.7}, "without_the_nucleus_that_adds_most": {"r²SCAN": 44.4, "LAK": 34.1, "HSE06": 46.0}}, "run_times": ["r²SCAN single point with spin, and hyperfine couplings, in VASP (180 atoms): 2,101 s on 16 vCPUs (AMD EPYC).", "LAK single point with spin, and hyperfine couplings, in VASP (180 atoms): 2,051 s on 16 vCPUs (Intel Xeon).", "HSE06 single point with spin, and hyperfine couplings, in VASP (180 atoms): 5,954 s on 32 vCPUs (AMD EPYC)."]}